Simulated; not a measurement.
{"material": "monolayer phosphorene on Nb₂CS₂", "family": "contacts to monolayer semiconductors", "design": {"channel": "phosphorene", "contact": "Nb2CS2", "face": null}, "system": "monolayer phosphorene on Nb₂CS₂", "channel": "phosphorene", "contact": "Nb₂CS₂", "contact_structure": "sulfur-ended MXene", "contact_face": "(0001)", "method": "One unstrained sheet on a slab of the contact, relaxed in r²SCAN+rVV10 by our DFT code, with 0.1 eV of Gaussian smearing, from a structure that the learned potential PET-MAD had chosen and relaxed. The free sheet's HSE06 band edges, with spin–orbit shifts from r²SCAN in VASP, are placed by the electrostatic potential at the sheet's innermost atoms. The values are the cells' weighted mean.", "check_against_measurements": {"summary": "Against published spectra of 18 monolayers on clean conductors (such as those of Bruix et al.), hole barriers were 0.20 eV off (root mean square, and 0.64 at worst), and the change from one channel to another 0.13 eV off, while three monolayer transistors' electron barriers (Xing et al. and Liu et al.) were 0.16 to 0.63 eV under the calculated ones. The change from one contact to another is much less sure: in those spectra it was 0.23 eV off, no better than predicting no change (0.20), and in devices, mostly of thicker flakes that were calculated as one sheet, it was 0.34 eV off against 0.42, a gain that rests on one laboratory's series, with only 5 of 14 large calculated changes measured at half their size or more. One more measured contact gave no result, as its relaxation didn't settle. A later comparison, with one spectrum each of MoSSe, WSSe, PtTe₂, phosphorene, arsenene and PbI₂ (such as that of Sakano et al.), was worse: their hole barriers were 0.38 eV off (0.73 for phosphorene), and a change of channel 0.41 eV, against 0.73 for predicting none. Beyond those, only the dichalcogenides of Mo and W, PtSe₂, InSe and GaSe were compared. The other properties, the metallic compounds and most of the other contacts weren't.", "properties": {"electron barrier": {"bar": "missed, with an error of 0.23 eV in a change of contact in spectra, against 0.20 for predicting no change, though it met the bar in devices and, over all the spectra, for a change of channel", "least_change_taken_as_resolved": "0.45 eV"}, "hole barrier": {"bar": "missed, with an error of 0.23 eV in a change of contact in spectra, against 0.20 for predicting no change, though it met the bar in devices and, over all the spectra, for a change of channel", "least_change_taken_as_resolved": "0.45 eV"}}, "failed": {"a barrier's change between two contacts, against spectra": "an error in a change of 0.23 eV, against a bar of 0.40 and 0.20 for predicting no change, though it beat that against devices"}}, "limits": "This is an ideal, clean and static contact to an undoped sheet, unlike a metal that is evaporated straight onto one. The free sheet's edges are moved rigidly, which leaves out the contact's screening of the gap and the mixing of their states. Barriers read from transistors can be far lower. Only pure Fe, Co and Ni have spin, and no charge density wave is looked for, though a contact's free top layer can relax into one. The sheet can shift one thin slab's work function by up to about 0.3 eV.", "definitions": "The electron barrier is the sheet's conduction edge less the Fermi level, and the hole barrier the Fermi level less its valence edge. The spacing is between the two facing planes of atoms. The work of separation parts the two without letting either relax.", "free_sheet": {"structure": "black phosphorus", "lattice_A": [3.287, 4.587], "ionisation_energy_eV": 5.432, "electron_affinity_eV": 3.915}, "values": {"electron_barrier_eV": 1.303, "hole_barrier_eV": 0.214, "work_function_of_slab_underside_eV": 5.779, "vacuum_level_change_on_adding_sheet_eV": -0.537, "rigid_work_of_separation_J_per_m2": 0.339, "spacing_between_outer_planes_A": 3.297}, "cells": [{"contact_thickness": "2 layers", "contact_strains": [0.0095, 0.0023], "area_A2": 75.37, "weight": 0.709, "values": {"electron_barrier_eV": 1.306, "hole_barrier_eV": 0.211, "work_function_of_slab_underside_eV": 5.806, "vacuum_level_change_on_adding_sheet_eV": -0.561, "rigid_work_of_separation_J_per_m2": 0.343, "spacing_between_outer_planes_A": 3.28}, "largest_force_eV_per_A": 0.012, "structure_from_learned_potential": {"cell_A": [[3.287, 0.0, 0.0], [0.0, 22.933, 0.0], [0.0, 0.0, 34.175]], "symbols": ["P", "P", "P", "P", "P", "P", "P", "P", "P", "P", "P", "P", "P", "P", "P", "P", "P", "P", "P", "P", "S", "S", "S", "S", "S", "S", "S", "S", "Nb", "Nb", "Nb", "Nb", "Nb", "Nb", "Nb", "Nb", "C", "C", "C", "C", "C", "C", "C", "C", "Nb", "Nb", "Nb", "Nb", "Nb", "Nb", "Nb", "Nb", "S", "S", "S", "S", "S", "S", "S", "S", "S", "S", "S", "S", "S", "S", "S", "S", "Nb", "Nb", "Nb", "Nb", "Nb", "Nb", "Nb", "Nb", "C", "C", "C", "C", "C", "C", "C", "C", "Nb", "Nb", "Nb", "Nb", "Nb", "Nb", "Nb", "Nb", "S", "S", "S", "S", "S", "S", "S", "S"], "positions_A": [[-0.0, 0.735, 27.175], [1.643, 2.204, 27.164], [1.642, 2.936, 25.049], [-0.001, 4.391, 24.941], [-0.0, 5.364, 26.955], [1.643, 6.82, 26.866], [1.645, 7.568, 24.757], [0.002, 9.038, 24.722], [0.003, 9.906, 26.784], [1.647, 11.364, 26.777], [1.648, 12.219, 24.71], [0.005, 13.683, 24.734], [0.003, 14.504, 26.814], [1.646, 15.964, 26.815], [1.647, 16.829, 24.751], [0.003, 18.299, 24.792], [0.002, 19.048, 26.901], [1.646, 20.504, 26.977], [1.645, 21.464, 24.957], [0.002, 22.921, 25.065], [1.644, 20.069, 21.495], [0.0, 17.205, 21.49], [1.644, 14.346, 21.493], [0.001, 11.476, 21.493], [1.644, 8.617, 21.486], [0.001, 5.758, 21.496], [1.645, 2.884, 21.501], [0.0, 0.008, 21.501], [1.644, 21.982, 19.886], [0.001, 19.117, 19.879], [1.644, 16.25, 19.876], [0.001, 13.385, 19.878], [1.645, 10.521, 19.877], [0.001, 7.653, 19.875], [1.645, 4.79, 19.885], [0.002, 1.92, 19.888], [0.001, 21.027, 18.704], [1.644, 18.16, 18.7], [0.0, 15.294, 18.699], [1.644, 12.428, 18.7], [0.001, 9.563, 18.698], [1.644, 6.695, 18.699], [0.001, 3.829, 18.708], [1.644, 0.961, 18.709], [1.644, 20.07, 17.525], [0.001, 17.204, 17.524], [1.644, 14.336, 17.524], [0.001, 11.471, 17.523], [1.644, 8.604, 17.523], [0.001, 5.735, 17.525], [1.645, 2.87, 17.529], [0.001, 0.004, 17.529], [1.643, 21.977, 15.914], [0.0, 19.111, 15.914], [1.643, 16.244, 15.914], [0.0, 13.377, 15.914], [1.643, 10.511, 15.914], [0.0, 7.644, 15.914], [1.643, 4.778, 15.914], [0.0, 1.911, 15.914], [1.643, 20.066, 12.59], [0.0, 17.2, 12.59], [1.643, 14.333, 12.59], [0.0, 11.466, 12.59], [1.643, 8.6, 12.59], [0.0, 5.733, 12.59], [1.643, 2.867, 12.59], [0.0, 0.0, 12.59], [1.643, 21.977, 10.977], [0.0, 19.111, 10.977], [1.643, 16.244, 10.977], [0.0, 13.377, 10.977], [1.643, 10.511, 10.977], [0.0, 7.644, 10.977], [1.643, 4.778, 10.977], [0.0, 1.911, 10.977], [0.0, 21.022, 9.793], [1.643, 18.155, 9.793], [0.0, 15.288, 9.793], [1.643, 12.422, 9.793], [0.0, 9.555, 9.793], [1.643, 6.689, 9.793], [0.0, 3.822, 9.793], [1.643, 0.956, 9.793], [1.643, 20.066, 8.616], [0.0, 17.2, 8.616], [1.643, 14.333, 8.616], [0.0, 11.466, 8.616], [1.643, 8.6, 8.616], [0.0, 5.733, 8.616], [1.643, 2.867, 8.616], [0.0, 0.0, 8.616], [1.643, 21.977, 7.0], [0.0, 19.111, 7.0], [1.643, 16.244, 7.0], [0.0, 13.377, 7.0], [1.643, 10.511, 7.0], [0.0, 7.644, 7.0], [1.643, 4.778, 7.0], [0.0, 1.911, 7.0]]}, "structure_after_dft": {"cell_A": [[3.287, 0.0, 0.0], [0.0, 22.933, 0.0], [0.0, 0.0, 34.175]], "symbols": ["P", "P", "P", "P", "P", "P", "P", "P", "P", "P", "P", "P", "P", "P", "P", "P", "P", "P", "P", "P", "S", "S", "S", "S", "S", "S", "S", "S", "Nb", "Nb", "Nb", "Nb", "Nb", "Nb", "Nb", "Nb", "C", "C", "C", "C", "C", "C", "C", "C", "Nb", "Nb", "Nb", "Nb", "Nb", "Nb", "Nb", "Nb", "S", "S", "S", "S", "S", "S", "S", "S", "S", "S", "S", "S", "S", "S", "S", "S", "Nb", "Nb", "Nb", "Nb", "Nb", "Nb", "Nb", "Nb", "C", "C", "C", "C", "C", "C", "C", "C", "Nb", "Nb", "Nb", "Nb", "Nb", "Nb", "Nb", "Nb", "S", "S", "S", "S", "S", "S", "S", "S"], "positions_A": [[0.006, 0.733, 27.028], [1.65, 2.209, 27.031], [1.65, 2.952, 24.906], [0.006, 4.416, 24.809], [0.006, 5.373, 26.848], [1.649, 6.837, 26.758], [1.649, 7.541, 24.619], [0.005, 9.022, 24.551], [0.005, 9.905, 26.623], [1.648, 11.37, 26.612], [1.648, 12.208, 24.52], [0.005, 13.684, 24.529], [0.005, 14.502, 26.629], [1.648, 15.969, 26.642], [1.649, 16.842, 24.566], [0.005, 18.323, 24.62], [0.006, 19.047, 26.751], [1.649, 20.512, 26.833], [1.649, 21.468, 24.794], [0.006, 22.933, 24.897], [1.643, 20.053, 21.406], [0.0, 17.19, 21.392], [1.644, 14.331, 21.4], [0.0, 11.463, 21.401], [1.643, 8.602, 21.393], [-0.0, 5.738, 21.407], [1.643, 2.865, 21.406], [-0.0, -0.009, 21.405], [1.643, 21.974, 19.793], [-0.0, 19.112, 19.788], [1.643, 16.243, 19.782], [0.0, 13.378, 19.789], [1.643, 10.517, 19.786], [-0.0, 7.646, 19.786], [1.643, 4.783, 19.794], [-0.0, 1.914, 19.793], [-0.0, 21.019, 18.605], [1.643, 18.152, 18.602], [0.0, 15.285, 18.601], [1.643, 12.421, 18.602], [0.0, 9.555, 18.602], [1.643, 6.687, 18.603], [-0.0, 3.82, 18.609], [1.643, 0.953, 18.609], [1.643, 20.06, 17.417], [-0.0, 17.194, 17.414], [1.643, 14.326, 17.416], [0.0, 11.462, 17.415], [1.643, 8.594, 17.415], [-0.0, 5.726, 17.418], [1.643, 2.861, 17.419], [-0.0, -0.006, 17.42], [1.643, 21.977, 15.806], [0.0, 19.111, 15.806], [1.643, 16.244, 15.806], [0.0, 13.377, 15.806], [1.643, 10.511, 15.806], [0.0, 7.644, 15.806], [1.643, 4.778, 15.806], [0.0, 1.911, 15.806], [1.643, 20.066, 12.785], [0.0, 17.2, 12.785], [1.643, 14.333, 12.785], [0.0, 11.466, 12.785], [1.643, 8.6, 12.785], [0.0, 5.733, 12.785], [1.643, 2.867, 12.785], [0.0, 0.0, 12.785], [1.643, 21.977, 11.174], [0.0, 19.111, 11.174], [1.643, 16.244, 11.174], [0.0, 13.377, 11.174], [1.643, 10.511, 11.174], [0.0, 7.644, 11.174], [1.643, 4.778, 11.174], [0.0, 1.911, 11.174], [0.0, 21.022, 9.986], [1.643, 18.155, 9.986], [0.0, 15.288, 9.986], [1.643, 12.422, 9.986], [0.0, 9.555, 9.986], [1.643, 6.689, 9.986], [0.0, 3.822, 9.986], [1.643, 0.956, 9.986], [1.643, 20.066, 8.8], [0.0, 17.2, 8.8], [1.643, 14.333, 8.8], [0.0, 11.466, 8.8], [1.643, 8.6, 8.8], [0.0, 5.733, 8.8], [1.643, 2.867, 8.8], [0.0, 0.0, 8.8], [1.643, 21.977, 7.189], [0.0, 19.111, 7.189], [1.643, 16.244, 7.189], [0.0, 13.377, 7.189], [1.643, 10.511, 7.189], [0.0, 7.644, 7.189], [1.643, 4.778, 7.189], [0.0, 1.911, 7.189]]}}, {"contact_thickness": "2 layers", "contact_strains": [-0.0044, -0.0244], "area_A2": 90.45, "weight": 0.291, "values": {"electron_barrier_eV": 1.296, "hole_barrier_eV": 0.222, "work_function_of_slab_underside_eV": 5.712, "vacuum_level_change_on_adding_sheet_eV": -0.478, "rigid_work_of_separation_J_per_m2": 0.331, "spacing_between_outer_planes_A": 3.337}, "largest_force_eV_per_A": 0.003, "structure_from_learned_potential": {"cell_A": [[3.287, 4.587, 0.0], [-13.147, 9.173, 0.0], [0.0, 0.0, 34.171]], "symbols": ["P", "P", "P", "P", "P", "P", "P", "P", "P", "P", "P", "P", "P", "P", "P", "P", "P", "P", "P", "P", "P", "P", "P", "P", "S", "S", "S", "S", "S", "S", "S", "S", "S", "S", "Nb", "Nb", "Nb", "Nb", "Nb", "Nb", "Nb", "Nb", "Nb", "Nb", "C", "C", "C", "C", "C", "C", "C", "C", "C", "C", "Nb", "Nb", "Nb", "Nb", "Nb", "Nb", "Nb", "Nb", "Nb", "Nb", "S", "S", "S", "S", "S", "S", "S", "S", "S", "S", "S", "S", "S", "S", "S", "S", "S", "S", "S", "S", "Nb", "Nb", "Nb", "Nb", "Nb", "Nb", "Nb", "Nb", "Nb", "Nb", "C", "C", "C", "C", "C", "C", "C", "C", "C", "C", "Nb", "Nb", "Nb", "Nb", "Nb", "Nb", "Nb", "Nb", "Nb", "Nb", "S", "S", "S", "S", "S", "S", "S", "S", "S", "S"], "positions_A": [[-17.492, 19.071, 27.146], [-15.85, 20.529, 27.131], [-15.862, 21.374, 25.059], [-17.494, 22.85, 25.094], [-14.216, 14.463, 27.133], [-12.576, 15.924, 27.138], [-12.572, 16.759, 25.062], [-14.211, 18.228, 25.047], [-14.215, 19.06, 27.125], [-12.568, 20.513, 27.121], [-12.572, 21.346, 25.045], [-14.206, 22.819, 25.072], [-10.935, 14.459, 27.152], [-9.287, 15.916, 27.168], [-9.281, 16.734, 25.09], [-10.917, 18.208, 25.059], [-7.632, 9.909, 27.171], [-5.983, 11.366, 27.139], [-5.981, 12.198, 25.059], [-7.639, 13.647, 25.059], [-7.632, 14.468, 27.143], [-5.999, 15.944, 27.138], [-5.993, 16.766, 25.055], [-7.651, 18.216, 25.073], [0.324, 3.249, 21.664], [0.002, 0.037, 21.666], [-2.307, 5.083, 21.67], [-2.63, 1.863, 21.667], [-4.928, 6.912, 21.669], [-5.26, 3.707, 21.666], [-7.562, 8.746, 21.666], [-7.892, 5.544, 21.668], [-10.19, 10.586, 21.67], [-10.525, 7.37, 21.668], [1.425, 4.764, 20.027], [-12.05, 10.726, 20.029], [-1.205, 6.596, 20.029], [-1.537, 3.387, 20.029], [-3.836, 8.434, 20.03], [-4.162, 5.224, 20.027], [-6.464, 10.268, 20.03], [-6.791, 7.055, 20.029], [-9.095, 12.1, 20.028], [-9.424, 8.891, 20.03], [-0.441, 4.91, 18.827], [-0.769, 1.701, 18.827], [-3.07, 6.746, 18.826], [-3.399, 3.535, 18.827], [-5.7, 8.581, 18.828], [-6.028, 5.37, 18.827], [-8.329, 10.414, 18.827], [-8.657, 7.204, 18.828], [-10.958, 12.249, 18.827], [-11.286, 9.038, 18.827], [0.326, 3.222, 17.63], [-0.001, 0.012, 17.629], [-2.302, 5.057, 17.63], [-2.631, 1.846, 17.63], [-4.932, 6.893, 17.629], [-5.261, 3.681, 17.631], [-7.561, 8.726, 17.63], [-7.89, 5.516, 17.63], [-10.19, 10.561, 17.629], [-10.519, 7.35, 17.63], [1.424, 4.739, 15.989], [-12.051, 10.702, 15.989], [-1.205, 6.574, 15.989], [-1.534, 3.364, 15.989], [-3.834, 8.409, 15.989], [-4.163, 5.198, 15.989], [-6.464, 10.243, 15.989], [-6.792, 7.033, 15.989], [-9.093, 12.078, 15.989], [-9.422, 8.867, 15.989], [0.329, 3.211, 12.687], [0.0, 0.0, 12.687], [-2.301, 5.045, 12.687], [-2.629, 1.835, 12.687], [-4.93, 6.88, 12.687], [-5.259, 3.669, 12.687], [-7.559, 8.714, 12.687], [-7.888, 5.504, 12.687], [-10.189, 10.549, 12.687], [-10.517, 7.338, 12.687], [1.424, 4.739, 11.046], [-12.051, 10.702, 11.046], [-1.205, 6.574, 11.046], [-1.534, 3.364, 11.046], [-3.834, 8.409, 11.046], [-4.163, 5.198, 11.046], [-6.464, 10.243, 11.046], [-6.792, 7.033, 11.046], [-9.093, 12.078, 11.046], [-9.422, 8.867, 11.046], [-0.438, 4.892, 9.84], [-0.767, 1.682, 9.84], [-3.068, 6.727, 9.84], [-3.396, 3.516, 9.84], [-5.697, 8.562, 9.84], [-6.026, 5.351, 9.84], [-8.326, 10.396, 9.84], [-8.655, 7.186, 9.84], [-10.956, 12.231, 9.84], [-11.284, 9.02, 9.84], [0.329, 3.211, 8.643], [0.0, 0.0, 8.643], [-2.301, 5.045, 8.643], [-2.629, 1.835, 8.643], [-4.93, 6.88, 8.643], [-5.259, 3.669, 8.643], [-7.559, 8.714, 8.643], [-7.888, 5.504, 8.643], [-10.189, 10.549, 8.643], [-10.517, 7.338, 8.643], [1.424, 4.739, 7.0], [-12.051, 10.702, 7.0], [-1.205, 6.574, 7.0], [-1.534, 3.364, 7.0], [-3.834, 8.409, 7.0], [-4.163, 5.198, 7.0], [-6.464, 10.243, 7.0], [-6.792, 7.033, 7.0], [-9.093, 12.078, 7.0], [-9.422, 8.867, 7.0]]}, "structure_after_dft": {"cell_A": [[3.287, 4.587, 0.0], [-13.147, 9.173, 0.0], [0.0, 0.0, 34.171]], "symbols": ["P", "P", "P", "P", "P", "P", "P", "P", "P", "P", "P", "P", "P", "P", "P", "P", "P", "P", "P", "P", "P", "P", "P", "P", "S", "S", "S", "S", "S", "S", "S", "S", "S", "S", "Nb", "Nb", "Nb", "Nb", "Nb", "Nb", "Nb", "Nb", "Nb", "Nb", "C", "C", "C", "C", "C", "C", "C", "C", "C", "C", "Nb", "Nb", "Nb", "Nb", "Nb", "Nb", "Nb", "Nb", "Nb", "Nb", "S", "S", "S", "S", "S", "S", "S", "S", "S", "S", "S", "S", "S", "S", "S", "S", "S", "S", "S", "S", "Nb", "Nb", "Nb", "Nb", "Nb", "Nb", "Nb", "Nb", "Nb", "Nb", "C", "C", "C", "C", "C", "C", "C", "C", "C", "C", "Nb", "Nb", "Nb", "Nb", "Nb", "Nb", "Nb", "Nb", "Nb", "Nb", "S", "S", "S", "S", "S", "S", "S", "S", "S", "S"], "positions_A": [[-17.494, 19.065, 27.017], [-15.851, 20.533, 27.01], [-15.862, 21.363, 24.919], [-17.492, 22.854, 24.943], [-14.203, 14.471, 27.011], [-12.563, 15.942, 27.018], [-12.562, 16.77, 24.922], [-14.207, 18.242, 24.904], [-14.21, 19.061, 27.0], [-12.561, 20.525, 27.007], [-12.563, 21.342, 24.911], [-14.203, 22.819, 24.923], [-10.925, 14.467, 27.022], [-9.277, 15.932, 27.042], [-9.274, 16.744, 24.947], [-10.908, 18.23, 24.918], [-7.63, 9.906, 27.036], [-5.982, 11.37, 27.012], [-5.978, 12.194, 24.914], [-7.636, 13.656, 24.906], [-7.627, 14.47, 27.009], [-5.996, 15.952, 27.006], [-5.991, 16.765, 24.904], [-7.644, 18.233, 24.923], [0.33, 3.244, 21.576], [0.005, 0.03, 21.582], [-2.306, 5.075, 21.587], [-2.628, 1.859, 21.584], [-4.925, 6.908, 21.585], [-5.256, 3.702, 21.578], [-7.557, 8.739, 21.577], [-7.888, 5.538, 21.582], [-10.187, 10.581, 21.588], [-10.522, 7.366, 21.585], [1.426, 4.76, 19.936], [-12.048, 10.72, 19.939], [-1.205, 6.59, 19.942], [-1.536, 3.383, 19.941], [-3.837, 8.427, 19.941], [-4.162, 5.218, 19.935], [-6.463, 10.263, 19.939], [-6.789, 7.05, 19.937], [-9.094, 12.096, 19.938], [-9.425, 8.886, 19.942], [-0.438, 4.907, 18.739], [-0.766, 1.698, 18.739], [-3.066, 6.742, 18.739], [-3.396, 3.53, 18.739], [-5.696, 8.577, 18.739], [-6.025, 5.365, 18.738], [-8.326, 10.41, 18.739], [-8.654, 7.2, 18.739], [-10.955, 12.245, 18.738], [-11.284, 9.035, 18.739], [0.328, 3.221, 17.538], [0.002, 0.011, 17.537], [-2.3, 5.056, 17.537], [-2.63, 1.845, 17.537], [-4.929, 6.891, 17.536], [-5.259, 3.679, 17.538], [-7.559, 8.725, 17.538], [-7.888, 5.514, 17.537], [-10.188, 10.559, 17.538], [-10.517, 7.349, 17.538], [1.424, 4.739, 15.896], [-12.051, 10.702, 15.896], [-1.205, 6.574, 15.896], [-1.534, 3.364, 15.896], [-3.834, 8.409, 15.896], [-4.163, 5.198, 15.896], [-6.464, 10.243, 15.896], [-6.792, 7.033, 15.896], [-9.093, 12.078, 15.896], [-9.422, 8.867, 15.896], [0.329, 3.211, 12.854], [0.0, 0.0, 12.854], [-2.301, 5.045, 12.854], [-2.629, 1.835, 12.854], [-4.93, 6.88, 12.854], [-5.259, 3.669, 12.854], [-7.559, 8.714, 12.854], [-7.888, 5.504, 12.854], [-10.189, 10.549, 12.854], [-10.517, 7.338, 12.854], [1.424, 4.739, 11.212], [-12.051, 10.702, 11.212], [-1.205, 6.574, 11.212], [-1.534, 3.364, 11.212], [-3.834, 8.409, 11.212], [-4.163, 5.198, 11.212], [-6.464, 10.243, 11.212], [-6.792, 7.033, 11.212], [-9.093, 12.078, 11.212], [-9.422, 8.867, 11.212], [-0.438, 4.892, 10.009], [-0.767, 1.682, 10.009], [-3.068, 6.727, 10.009], [-3.396, 3.516, 10.009], [-5.697, 8.562, 10.009], [-6.026, 5.351, 10.009], [-8.326, 10.396, 10.009], [-8.655, 7.186, 10.009], [-10.956, 12.231, 10.009], [-11.284, 9.02, 10.009], [0.329, 3.211, 8.809], [0.0, 0.0, 8.809], [-2.301, 5.045, 8.809], [-2.629, 1.835, 8.809], [-4.93, 6.88, 8.809], [-5.259, 3.669, 8.809], [-7.559, 8.714, 8.809], [-7.888, 5.504, 8.809], [-10.189, 10.549, 8.809], [-10.517, 7.338, 8.809], [1.424, 4.739, 7.166], [-12.051, 10.702, 7.166], [-1.205, 6.574, 7.166], [-1.534, 3.364, 7.166], [-3.834, 8.409, 7.166], [-4.163, 5.198, 7.166], [-6.464, 10.243, 7.166], [-6.792, 7.033, 7.166], [-9.093, 12.078, 7.166], [-9.422, 8.867, 7.166]]}}], "notes_on_the_results": {"notes": ["in the slab's own method the sheet's valence edge lies at +0.02 eV from the Fermi level, so with 0.1 eV of smearing holes enter that band and hold the Fermi level there; the hole barrier uses HSE06's edge with its spin–orbit shift, which lies at −0.24 eV from that one"]}, "run_times": ["starting structure from the learned potential PET-MAD, 2 runs (100 to 124 atoms): 51 to 68 s each on 16 vCPUs (AMD EPYC).", "r²SCAN+rVV10 relaxation in our DFT code, 2 runs (100 to 124 atoms): 255 to 469 s each on 60 vCPUs (AMD EPYC).", "r²SCAN+rVV10 single point in our DFT code, 2 runs (100 to 124 atoms): 105 to 138 s each on 60 vCPUs (AMD EPYC).", "r²SCAN+rVV10 single points on the whole and its two parts in our DFT code, 2 runs (100 to 124 atoms): 114 to 117 s each on 60 vCPUs (AMD EPYC)."]}